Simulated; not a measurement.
{"property": "binding of a point defect to a dislocation", "host": "Ge", "host_structure": "diamond-cubic", "dislocation": "perfect screw dislocation", "burgers_vector": "1/2⟨110⟩, 4.02 Å long", "line": "⟨110⟩", "form": "glide set, reconstructed with a double period, which in r²SCAN lies 0.06 eV/Å above the lowest form found", "defect": "Ni in place of Ge", "series": ["Substitutes for Ge, and its vacancy, at the perfect screw dislocation (glide set) in Ge, by defect", "Ni in place of Ge at the dislocations of Ge, by dislocation", "Substitutional Ni at the perfect screw dislocation (glide set) in diamond-cubic elements, by host"], "definition": "The defect's energy in the perfect crystal less that at its best place found at the core, each over the same cell without it, so that a positive value means attraction. The defect is defined by the atoms added and removed, and may take any shape. The main value has the Fermi level 48% of the way up each method's own gap, which is about as near to the middle as the clean cores stay neutral in HSE06, and on each side the charge that HSE06 makes stable there, among those found. The cores' own bands keep their filling.", "cell": "A periodic cell of 576 atoms, 16.1 Å long along the line, has two straight dislocations of opposite sign. Each lies 20 Å from the nearest other, and the cell was strained to cancel its mean stress, except along the line. They were begun undissociated, and the cell is too small for widely split partials. One dislocation takes the defect.", "method": "Plane-wave PAW DFT in our DFT code, at 0 K, with no vibrations or spin–orbit coupling. Every run has a cutoff of 330 eV (the middle of its fade, and below the program's default for many elements), with our DFT code's larger frozen core for Ge, and Gaussian smearing of 0.01 eV. r²SCAN relaxed the structures, at its own lattice. The values in HSE06 and a dielectric-dependent r²SCAN hybrid (5.6% exact exchange, which is 1/ε∞ in r²SCAN) are single points on those. Each supercell's energy follows our DFT code's search for lower electronic states, magnetic ones included. The reference is a perfect supercell of 576 atoms with the same length along the line. Forces are under 0.02 eV/Å, at the k-point (¼, ¼, ¼). Charged cells have Kumagai and Oba's correction, with r²SCAN's static permittivity (a mean of 17.7), and the two cells are aligned by the potential at the atoms farthest from the cores. A charge counts only where our own test finds its carriers bound to the defect, and not spread through the cell or along a core. A carrier that only a hybrid's own relaxation would trap is missed.", "search": "At the core the learned potential PET-OMat made 63 relaxations, from unlike sites and from random leaps. At each charge of the main search another learned potential relaxed 43 starts. DFT relaxed 14 structures: the lowest of those and some sites picked for their strain or bonding, and at other charges its own lowest and some with a bond opened. The perfect crystal was searched likewise, with 7 in DFT.", "known_errors": "This kind of calculation missed its small check against measurements. In Si, r²SCAN binds neutral O 44% and neutral B 90% more strongly than measured, and neutral Au 53% more weakly, though measurements average over sites. A weaker check of sites, mostly against images of nitride alloys, passed with 9 of 10: in eight cases in GaN, AlN and diamond (four from one experiment) r²SCAN puts the solute on the observed side of the core, as its size alone would, and in GaN it picks the dislocation that gathers more Al, but not the one that gathers more Mg. Binding energies in other hosts, and the charge levels, are unchecked. In 15 repeats, a cell with 1.8 times the atoms changed r²SCAN's binding by 0.025 eV (3%) on average, and by up to 0.08 eV (20%) for a charged dopant in GaAs. In 5, a longer line changed it by 0.016 eV (1%) on average. In 29 random cases, two searches from different seeds, one twice as wide and neither with exchanges of atoms, gave main values within 0.05 eV in 25. For a vacancy and an interstitial in SiC they differed by 0.6 and 0.7 eV (19 and 66%). In 6 cases the energy at some charge differed by over 0.1 eV, so the other charges and the levels are less sure. On 67 bindings in 14 semiconductors, r²SCAN in VASP differed by 0.024 eV (2%) on average, and at most by 0.18 eV (43%), for Cu in InP. That leaves out five in which VASP ended in another spin state, and those in which it gave no value. In 58 tests of r²SCAN, PBEsol and RPBE on small cells, these settings gave forces within 0.5% of those at 600 eV with the default cores.", "doubts": ["Some of these results are doubtful; see the notes after them."], "charge": {"at_the_core": -1, "in_the_perfect_crystal": -1}, "binding_energy_eV": {"r²SCAN": 0.95, "HSE06": 1.09, "dielectric-dependent r²SCAN hybrid": 0.96}, "agreement": "All find attraction. They span 0.14 eV, or 14% of their mean size.", "by_charge": {"+2": {"r²SCAN at the core": "leaves holes in a band", "r²SCAN in the perfect crystal": "4 Ge at 2.29 Å, 0.0 μB, and metastable, as freeing carriers to a band gains 0.11 eV"}, "+1": {"r²SCAN at the core": "not calculated", "r²SCAN in the perfect crystal": "4 Ge at 2.29–2.30 Å, 1.0 μB"}, "0": {"r²SCAN at the core": "4 Ge at 2.31–2.36 Å, 0.0 μB", "r²SCAN in the perfect crystal": "4 Ge at 2.30 Å, 2.0 μB", "binding_eV": {"r²SCAN": 1.03, "HSE06": 1.29}}, "−1": {"r²SCAN at the core": "4 Ge at 2.29–2.35 Å, 1.0 μB", "r²SCAN in the perfect crystal": "4 Ge at 2.30 Å, 3.0 μB", "binding_eV": {"r²SCAN": 0.95, "HSE06": 1.09}}, "−2": {"r²SCAN at the core": "4 Ge at 2.27–2.33 Å, 0.0 μB, but not stable while the clean core is neutral, so the core itself may hold these carriers", "r²SCAN in the perfect crystal": "4 Ge at 2.27–2.29 Å, 2.0 μB"}}, "charge_levels": {"about": "Transitions between the charges that count, in eV above the perfect crystal's valence edge, so with no shallow, hydrogen-like ones. HSE06 has only the charges that r²SCAN makes stable in or near its gap, at the core or in the crystal. The core's are given only within the window in which the clean core stays neutral, as judged by the clean array's bands and by opening a bond to trap two carriers.", "r²SCAN": {"crystal's_gap": 0.34, "in_the_perfect_crystal": {"0/−1": 0.09}, "window": [0.05, 0.15], "at_the_core": "none found", "binding_eV_with_the_Fermi_level_at_the_window's_ends": [1.03, 0.97]}, "HSE06": {"crystal's_gap": 0.77, "in_the_perfect_crystal": {"0/−1": 0.1, "−1/−2": 0.4}, "window": [0.17, 0.42], "at_the_core": {"0/−1": 0.3}, "binding_eV_with_the_Fermi_level_at_the_window's_ends": [1.22, 1.07]}}, "by_place": {"about": "r²SCAN's binding at each unlike place that it relaxed, with the charge 0 there and in the perfect crystal.", "columns": ["x from the core's middle (Å)", "y", "the clean site's volume (% over the crystal's)", "nearest atoms", "binding (eV)"], "rows": [[-2.9, -0.4, 5.4, "4 Ge at 2.31–2.36 Å, with 0 μB, for 2 in the crystal", 1.03], [0.6, -2.9, 5.5, "4 Ge at 2.31–2.35 Å, with 0 μB, for 2 in the crystal", 1.01], [2.8, 2.6, 2.8, "4 Ge at 2.25–2.40 Å, with 0 μB, for 2 in the crystal", 0.85], [-4.0, 0.5, -3.3, "4 Ge at 2.27–2.32 Å, with 0 μB, for 2 in the crystal", 0.8], [0.9, -0.4, 5.5, "4 Ge at 2.30–2.47 Å, with 0 μB, for 2 in the crystal", 0.74], [-9.8, -10.3, 0.3, "4 Ge at 2.30 Å", 0.09, "between the dislocations"]]}, "structures_in_r²SCAN": {"about": "Of the main states. Atoms are given in Å from the guest, with z along the line, and at the core y normal to {111}. The crystal's nearest neighbours are 2.46 Å apart. A Löwdin charge depends on its basis, and suits only a comparison of the two places.", "clean_core": {"period_ang": 8.03, "in_8.03_ang_of_line": {"rings_of_3_4_5_or_7_atoms": {"5": 4, "7": 8}, "atoms_without_their_four_usual_neighbours": {}}, "shortest_and_longest_bonds_ang": {"Ge–Ge": [2.4, 2.64]}, "least_and_greatest_bond_angle_deg": [92, 126]}, "at_the_core": {"ang_from_the_core's_middle": 3.0, "clean_site's_Voronoi_volume_percent_over_the_crystal's": 5.4, "clean_site's_neighbours": {"Ge": 4}, "electron's_potential_energy_at_the_clean_site_over_the_far_atoms'_eV": 0.01, "nearest_atoms": "4 Ge at 2.29–2.35 Å", "ang_off_its_site": 0.06, "host_atoms_that_moved_over_0.3_bonds": 0, "Lowdin_charge_e": 0.54, "moment_added_to_the_cell_muB": 1.0, "guest's_Hirshfeld_moment_muB": 0.22, "charge_correction_eV": 0.04, "atoms": ["Ni 0.00 0.00 0.00", "Ge -1.13 0.64 1.89", "Ge -1.14 0.95 -1.78", "Ge 1.91 0.88 -1.02", "Ge 0.13 -2.18 0.87", "Ge 1.28 -3.14 -1.05", "Ge 3.67 -0.13 0.45", "Ge -1.24 3.16 1.69", "Ge -0.13 0.07 -3.83", "Ge -3.45 0.04 -1.78", "Ge -2.15 -3.21 0.63", "Ge 0.10 -2.36 -3.24", "Ge 2.20 3.29 -0.68", "Ge -3.48 -0.01 2.20", "Ge -0.17 -0.02 4.15", "Ge -1.26 3.35 -2.30", "Ge 2.12 0.97 -3.63", "Ge 1.06 4.01 1.45", "Ge -3.38 -2.41 -1.44", "Ge 3.63 -2.47 -0.46"]}, "in_the_perfect_crystal": {"nearest_atoms": "4 Ge at 2.30 Å", "ang_off_its_site": 0.01, "host_atoms_that_moved_over_0.3_bonds": 0, "Lowdin_charge_e": 0.66, "moment_added_to_the_cell_muB": 3.0, "guest's_Hirshfeld_moment_muB": 1.02, "charge_correction_eV": 0.04, "atoms": ["Ni 0.00 0.00 0.00", "Ge 1.09 -0.77 1.87", "Ge 0.00 2.30 0.00", "Ge -2.17 -0.77 0.00", "Ge 1.08 -0.77 -1.88", "Ge -1.14 3.26 1.97", "Ge 0.02 -0.02 3.97", "Ge -3.45 -0.02 1.97", "Ge 2.28 3.26 0.00", "Ge -1.14 3.26 -1.98", "Ge 3.44 -0.02 2.00", "Ge -3.45 -0.02 -1.98", "Ge 3.43 -0.02 -2.01", "Ge 0.02 -0.02 -3.98", "Ge -2.31 -3.24 0.00", "Ge 1.16 -3.24 2.00", "Ge 1.16 -3.24 -2.01"]}}, "notes_on_the_results": {"doubts": ["In r²SCAN the clean cell would itself take up charge at that Fermi level, so the neutral line isn't the true reference there.", "Our DFT code warned of gap_may_close in HSE06 and the dielectric-dependent r²SCAN hybrid."]}, "run_times": ["r²SCAN relaxation of the host alone in the dipole's cell, with a search for lower electronic states, in our DFT code (576 atoms): 391 s on 32 vCPUs (AMD EPYC).", "a search of a defect's sites and shapes, with the learned potential PET-OMat, 2 runs (576 atoms): 103 to 258 s each on 16 vCPUs (AMD EPYC, Intel Xeon).", "r²SCAN relaxation of the defect in the dipole's cell, with a search for lower electronic states, in our DFT code, 14 runs (576 atoms): 51 to 87 s each on one H100.", "relaxations with a learned potential, and not DFT, 9 runs (576 atoms): 5 to 11 s each on one shared H100.", "HSE06 single point of the defect in the dipole's cell, with a search for lower electronic states, in our DFT code, 3 runs (576 atoms): 104 to 135 s each on one H100.", "HSE06 single point of the host alone in the dipole's cell, with a search for lower electronic states, in our DFT code (576 atoms): 47 s on one H200.", "r²SCAN relaxation of carriers that the clean core traps, in the dipole's cell, with a search for lower electronic states, in our DFT code, 2 runs (576 atoms): 489 to 642 s each on 32 vCPUs (AMD EPYC).", "dielectric-dependent r²SCAN hybrid single point of the defect in the dipole's cell, with a search for lower electronic states, in our DFT code (576 atoms): 88 s on one H100.", "dielectric-dependent r²SCAN hybrid single point of the host alone in the dipole's cell, with a search for lower electronic states, in our DFT code (576 atoms): 63 s on one H100.", "r²SCAN relaxation of the host alone in the perfect supercell, with a search for lower electronic states, in our DFT code (576 atoms): 359 s on 32 vCPUs (AMD EPYC).", "r²SCAN relaxation of the defect in the perfect supercell, with a search for lower electronic states, in our DFT code, 7 runs (576 atoms): 1,236 to 2,686 s each on 32 vCPUs (AMD EPYC, Intel Xeon).", "HSE06 single point of the defect in the perfect supercell, with a search for lower electronic states, in our DFT code, 5 runs (576 atoms): 86 to 218 s each on one H200.", "HSE06 single point of the host alone in the perfect supercell, with a search for lower electronic states, in our DFT code (576 atoms): 46 s on one H200.", "dielectric-dependent r²SCAN hybrid single point of the defect in the perfect supercell, with a search for lower electronic states, in our DFT code (576 atoms): 128 s on one H200.", "dielectric-dependent r²SCAN hybrid single point of the host alone in the perfect supercell, with a search for lower electronic states, in our DFT code (576 atoms): 62 s on one H200."]}